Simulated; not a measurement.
{"formula": "Ba3Fe2GaO9", "space_group": "P-3m1", "property": "orbital make-up of the electronic states", "method": {"name": "r²SCAN+U (U = 2.5 eV on Fe), with Löwdin's projections of the states", "program": "our DFT code", "known_error": "In our tests on eleven compounds of Cr to Ni, VASP's U, which acts on other orbitals than our DFT code's, gave the d states 1 to 9 points more of the valence edge, in one made the lowest empty state another band's, and moved the d states' centre up by up to 0.4 eV and the anion's p down by up to 0.6 in the five where those were compared, while another choice of orbitals often changes a share by 10 to 60% of itself."}, "notes": ["Our DFT code projects the states on free atoms' orbitals, made orthogonal by Löwdin's method, and our own script averages over energy, so counts and shares are approximate.", "A shell's centre is the mean energy of the middle 80% of its filled states, over all its element's atoms, and its marks are the means around their 10% and 90% points. Its count includes its share of the bonds, so a formally empty shell has one too.", "What a shell has below the lowest energy that is counted, as in the 2s bands of N, O and F, is left out, so its count can be short.", "Energies are from the Fermi level, and states are counted down to −12 eV, or −17 for Ba 5p and Ga 4s. A shell may have gaps between its marks, so its centre is a mean and needn't be a level. Weight in a distant band can pull a mark far out, and the centre too.", "The U lowers the filled states of the shell that it acts on and raises the empty ones, so these figures depend on its size.", "Densities of states are of both spins, and are converged to about 5%, except beside narrow peaks and in dips. Those at the Fermi level are averaged over about 0.1 eV, so beside a steep edge they take in its tail.", "The rest of the states lies in shells that aren't named, such as most elements' outer s, or in no orbital, as between the atoms. Most metals' empty p shells aren't projected on, so their neighbours' counts and shares take in part of that weight.", "The empty d shell of Ba is projected on for the shares, and not for the counts.", "The d shell of Ba is wide enough to take in part of the neighbours' states, so its weight at the Fermi level can be too high.", "These states are calculated without spin–orbit coupling, which would split Ba 5p.", "The remaining notes are on the crystal's structure and ground state.", "r²SCAN+U can choose the wrong magnetic order, or give one to a crystal that really has none."], "caution": "The crystal's structure or ground state is in some doubt; see the notes after the results.", "values": {"filled_shells": {"Ba 5p": {"electrons_per_atom": 5.9, "centre_eV": -9.72, "lower_mark_eV": -10.1, "upper_mark_eV": -7.5}, "Fe 3d": {"electrons_per_atom": 5.7, "centre_eV": -5.64, "lower_mark_eV": -6.7, "upper_mark_eV": -2.0}, "Ga 4s": {"electrons_per_atom": 0.5, "centre_eV": -6.24, "lower_mark_eV": -7.2, "upper_mark_eV": -3.0}, "Ga 4p": {"electrons_per_atom": 0.7, "centre_eV": -3.99, "lower_mark_eV": -7.7, "upper_mark_eV": -1.2}, "O 2p": {"electrons_per_atom": 5.1, "centre_eV": -1.94, "lower_mark_eV": -5.2, "upper_mark_eV": -0.4}}, "states_at_the_fermi_level_per_eV_per_atom": 0.32, "mean_states_per_eV_per_atom_in_ranges_from_the_fermi_level": {"−1.5 to 0 eV": 1.07, "−0.3 to 0 eV": 0.61, "0 to 0.3 eV": 0.23, "0 to 1.5 eV": 0.12}, "shares_at_the_fermi_level_percent": {"O 2p": 90, "Fe 3d": 6, "Ba 5d": 1, "the rest": 3}, "states_at_the_fermi_level_per_eV_per_atom_of_its_element": {"Ba 5d": 0.014, "Fe 3d": 0.14, "Ga 4s": 0.009, "Ga 4p": 0.021, "O 2p": 0.48}}, "structure": {"cell": {"a": 5.601, "c": 6.865}, "sites": [["Ba", "1a", 0, 0, 0], ["Ba", "2d", "1/3", "2/3", 0.3324], ["Fe", "2d", "1/3", "2/3", 0.83], ["Ga", "1b", 0, 0, 0.5], ["O", "3e", 0.5, 0, 0], ["O", "6i", 0.1691, 0.8309, 0.6706]], "relaxed_in": "r²SCAN+U (U = 2.5 eV on Fe)", "starting_structure": "a calculated one from the Alexandria database"}, "ground_state": {"method": "r²SCAN+U", "program": "our DFT code", "energy_above_hull_meV_per_atom": 94, "magnetic_order": "ferromagnetic"}, "notes_on_the_results": {"notes": ["Within 1.5 eV of the Fermi level the density of states, per eV and atom and averaged over about 0.1 eV, is highest (1.39) at −1.00 eV. It stays above half of that from −1.73 to −0.18 eV, which reaches beyond those 1.5 eV. Within 1.5 eV of the Fermi level it is lowest (0.069) at +1.00 eV.", "The remaining notes are on the crystal's structure and ground state.", "The electrons with a U may settle in several states, and this is the lowest that a search found in this cell.", "The crystal comes out as a metal with its U, which suits insulators: a U favours moments, and an order of charges or orbitals that would open a gap can be missed."]}, "run_times": {"this_property": ["Our DFT code, r²SCAN+U single point with density of states, 2 runs (15 atoms, 320 k-points, 1,960-point k-mesh for the density of states, spin-polarised): 52 to 53 s each on 16 vCPUs (AMD EPYC).", "Of these, the runs added for the analysis of the shells (methods run: r²SCAN+U) used 14 vCPU-minutes.", "Of these, the runs added for the analysis of the Fermi level (methods run: r²SCAN+U) used 14 vCPU-minutes.", "A calculation may also rest on runs that weren't added for it."]}}